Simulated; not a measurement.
{"formula": "ZrN", "space_group": "Fm-3m", "property": "the elastic constants, and the bulk, shear and Young's moduli", "method": {"name": "small strains, starting from the crystal as relaxed in r²SCAN", "program": "VASP 6.6.1", "run_in": "r²SCAN", "as_run": ["VASP strained the relaxed crystal, in r²SCAN."], "in_general": "The cell is strained slightly along each independent direction, its atoms are relaxed, and the elastic constants are read from the stresses, in the ground state's own method and magnetic order. The moduli are Hill's means for a dense polycrystal at 0 K. They say how a perfect crystal gives at first, and nothing of when it yields or breaks. Our DFT code, VASP or ABINIT gives the forces and stresses, and our own scripts fit the constants to them. Outside our DFT code they also relax the atoms, and they correct VASP's stress for its cutoff."}, "notes": ["VASP strained the relaxed crystal, in r²SCAN."], "values": {"bulk_modulus_in_GPa": 264, "shear_modulus_in_GPa": 157, "Young's_modulus_in_GPa": 392}, "structure": {"cell": {"a": 4.586}, "sites": [["Zr", "4a", 0, 0, 0], ["N", "4b", 0.5, 0.5, 0.5]], "relaxed_in": "r²SCAN", "starting_structure": "a measured one from the Crystallography Open Database"}, "notes_on_the_results": {"notes": ["Elastic constants in GPa (atoms relaxed under strains of about 2%): C₁₁ = 554, C₁₂ = 119, C₄₄ = 126.", "A polycrystal, by Hill's mean: bulk modulus 264 GPa, shear modulus 157 GPa, Young's modulus 392 GPa, Poisson's ratio 0.25."]}, "run_times": {"this_calculation": ["The learned potential PET-OMat, finite-difference Hessian to precondition DFT's relaxation, 2 runs (2 atoms): 1 s each on 4 vCPUs (Intel Xeon).", "VASP, r²SCAN relaxation in a fixed cell for the elastic constants, 2 runs (2 atoms, 25×25×25 k-mesh, 1 step): 2.6 to 3.7 min each on 16 vCPUs.", "Together these used 1.7 vCPU-hours."]}}